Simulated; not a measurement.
{"material": "amorphous Sb₁₂Te₄₉Se₃₉", "nominal_atomic_percent": {"Sb": 12.0, "Se": 39.0, "Te": 49.0}, "how_its_cells_were_made": "A learned potential (a NEP) cooled 6 melts of about 100 atoms (starting temperature 1200 K) at 0.7 K/ps, under 0.3 GPa, and another, PET-MAD, annealed them. VASP, in r²SCAN+rVV10 without spin, then relaxed each glass's atoms and volume at 0 K. The melts were cooled under a load, which was chosen to bring six trial glasses near their measured densities. So fast a quench leaves more disorder than a real glass has, and the composition may really crystallise or unmix.", "cell": "Number 3 of 6. One cell's values scatter about the glass's.", "atoms_in_the_cell": {"Sb": 12, "Se": 39, "Te": 49}, "structure": {"method": "A learned potential's quench, last relaxed in r²SCAN+rVV10 by our DFT code.", "cubic_cell_side_angstrom": 14.972, "positions_angstrom": {"Sb": [[8.4, 1.67, 10.68], [6.24, 4.29, 6.59], [13.65, 4.9, 1.42], [4.75, 8.59, 1.18], [11.46, 6.95, 4.62], [5.36, 4.71, 2.83], [1.48, 8.73, 10.61], [6.88, 1.58, 4.06], [5.09, 8.19, 5.29], [10.77, 2.98, 0.32], [8.55, 7.28, 1.61], [13.42, 8.85, 1.64]], "Se": [[0.02, 3.12, 10.25], [5.54, 1.78, 7.96], [3.49, 7.55, 3.33], [8.28, 2.85, 5.86], [14.81, 3.17, 4.07], [8.31, 13.75, 1.59], [8.81, 13.49, 5.57], [5.71, 6.46, 14.96], [10.71, 2.88, 11.13], [10.37, 8.61, 2.94], [11.34, 4.27, 2.5], [7.29, 3.17, 1.97], [0.27, 12.37, 3.6], [5.85, 14.53, 10.51], [6.76, 9.24, 11.68], [12.29, 0.41, 1.75], [9.29, 8.39, 14.31], [0.97, 0.92, 6.56], [0.37, 8.15, 12.87], [9.54, 5.01, 14.16], [9.19, 0.24, 8.6], [2.01, 6.18, 10.19], [4.6, 2.99, 4.7], [6.89, 6.04, 4.55], [2.92, 12.26, 9.47], [11.85, 8.82, 6.36], [0.93, 9.28, 0.97], [10.11, 10.01, 9.02], [12.73, 12.24, 7.17], [5.42, 10.48, 10.22], [0.36, 12.25, 12.43], [0.95, 9.21, 7.14], [8.24, 5.87, 7.95], [3.74, 6.66, 7.0], [12.81, 6.93, 14.97], [13.08, 3.44, 14.2], [13.88, 7.09, 3.59], [1.9, 5.55, 0.85], [6.95, 9.24, 2.37]], "Te": [[8.26, 9.72, 7.2], [2.31, 3.06, 1.74], [1.39, 6.93, 6.06], [4.23, 12.19, 2.13], [11.85, 12.01, 3.45], [5.4, 11.99, 4.69], [3.66, 1.84, 14.75], [3.3, 10.57, 6.11], [9.59, 0.04, 3.58], [12.28, 5.97, 8.92], [9.33, 10.86, 0.01], [0.12, 14.94, 8.93], [12.28, 11.84, 11.92], [6.18, 14.3, 13.04], [0.18, 5.26, 11.79], [11.94, 11.65, 14.73], [2.91, 12.98, 11.85], [13.6, 0.49, 3.88], [11.78, 14.9, 8.86], [13.37, 4.11, 5.87], [1.6, 1.29, 12.92], [5.19, 5.71, 10.71], [7.87, 4.88, 10.74], [5.21, 14.47, 6.26], [9.3, 12.07, 10.98], [14.62, 0.48, 14.76], [6.09, 10.55, 13.79], [9.34, 11.29, 4.35], [0.37, 12.72, 14.95], [1.73, 10.21, 3.35], [3.43, 5.87, 13.87], [12.14, 14.72, 11.63], [3.25, 2.36, 8.94], [13.93, 8.87, 9.4], [9.04, 14.49, 12.68], [12.75, 8.39, 11.95], [0.21, 4.63, 8.01], [11.65, 1.09, 5.65], [10.94, 3.61, 8.66], [6.71, 7.84, 8.51], [7.52, 3.67, 13.34], [6.92, 12.49, 9.32], [2.39, 14.14, 5.51], [4.15, 3.21, 11.34], [3.41, 10.58, 13.36], [0.1, 12.27, 8.53], [13.5, 10.6, 5.29], [10.3, 7.75, 10.27], [5.87, 14.44, 1.46]]}}, "density": {"method": "The volume that VASP's r²SCAN+rVV10 gave after the learned potential's quench.", "known_error": "It was about 4% under the measured density in 32 chalcogenide glasses and films.", "g_per_cm3": 5.34}, "thermal_conductivity": {"method": "Calculated by the harmonic theory of Allen and Feldman, in r²SCAN+rVV10 without spin, by our plane-wave PAW DFT code. That relaxed the cell's atoms again at its volume, to 0.003 eV/Å, and found its force constants by perturbation theory, at 300 eV and Γ. They were interpolated to 4×4×4 wavevectors, with the long-ranged forces of the Born charges. A mode's diffusivity sums its couplings to the others by the heat flux, and we gave that sum's delta function a Gaussian's standard deviation of 0.29 meV, which is four spacings of the lower half of the modes. The modes have Bose–Einstein statistics, and the structure is frozen at every temperature. Anharmonicity, the long free paths of sound waves, any electrons' heat and a film's interfaces are left out.", "known_error": "It usually reads low, and it failed its check on changes. For about 35 chalcogenide glasses and films at room temperature, it gave a median of about 0.75 of the measured value, and 0.6 to 1.15 for eight in ten. Most bulk selenides read about 0.7, as did Ge₂Sb₂Te₅, the best-measured film, while one laboratory's films and two Te-rich glasses mostly read high. It followed the changes among bulk Ge–Ga–Se glasses, but among like tellurides it did worse than assuming none. Other temperatures are unchecked, and many such glasses soften or crystallise below 600 K.", "at_300_k_w_per_m_k": 0.144, "along_x_y_and_z_at_300_k_w_per_m_k": [0.152, 0.149, 0.132], "by_temperature_w_per_m_k": {"100 K": 0.135, "150 K": 0.14, "200 K": 0.143, "250 K": 0.144, "300 K": 0.144, "400 K": 0.145, "500 K": 0.145, "600 K": 0.145}}, "dielectric_response": {"method": "Perturbation theory in r²SCAN+rVV10 by our DFT code, on one shifted k-point, with the ions' part from the harmonic modes at Γ. One soft mode can dominate that part in a cell.", "known_error": "These weren't checked against measurements, and defect levels in a quenched cell's gap can inflate them. In 99 chalcogenide cells the electronic constant was a median 6% above that of a method in VASP, and the static one 9%. In this cell, the program warned that the k-points may be too few for this response.", "electronic_dielectric_constant": 15.3, "static_dielectric_constant": 37.1, "mean_born_charges_e": {"Sb": 3.42, "Se": -1.79, "Te": 0.59}}, "run_times": ["r²SCAN+rVV10 relaxation, perturbation theory with a field and Allen–Feldman sums in our DFT code (100 atoms): 2,751 s on 16 vCPUs (AMD EPYC)."]}